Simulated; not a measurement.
{"formula": "MgCdSe2", "space_group": "Pmn2_1", "property": "relaxed structure and formation energy", "method": {"name": "r²SCAN+rVV10", "program": "dft"}, "notes": ["A learned potential took the relaxation's first steps, and DFT finished it. No distortion of lower symmetry was looked for, except any that an order of spins or orbitals brings, so the crystal may be unstable against one.", "The hull is built from a list of measured and predicted phases of these elements, in the same method. Most of those were relaxed by a learned potential and then loosely by DFT, which in a few left the potential's cell as it was.", "A label such as Se1 counts that element's sites, in the structure's order.", "The formation energy is relative to hcp Mg, hcp Cd and trigonal Se.", "The gap in r²SCAN+rVV10 is typically 20 to 30% too narrow, by our tests."], "structure": {"cell": {"a": 3.899, "b": 8.083, "c": 6.37}, "sites": [["Mg", "2a", 0, 0.098, 0], ["Cd", "2a", 0, 0.3815, 0.3955], ["Se", "2a", 0, 0.1021, 0.5982], ["Se", "2a", 0, 0.6583, 0.6]], "relaxed_in": "r²SCAN+rVV10", "before_relaxation": {"source": "a calculated one from the Alexandria database", "space_group": "P2_1", "cell": {"a": 3.961, "b": 6.492, "c": 8.167, "beta": 91.7}, "sites": [["Mg", "2a", 0.2372, 0, 0.4029], ["Cd", "2a", 0.2462, 0.3972, 0.1205], ["Se", "2a", 0.2487, 0.6036, 0.8433], ["Se", "2a", 0.2525, 0.6015, 0.4008]]}}, "values": {"formation_energy_eV_per_atom": -1.02, "energy_above_hull_meV_per_atom": 80, "cohesive_energy_eV_per_atom": 3.16, "band_gap_eV": 1.5, "gap_is_direct": false, "least_direct_gap_eV": 1.52, "density_g_per_cm3": 4.87, "volume_Å3_per_atom": 25.09, "magnetic_order": "none", "dimensions_of_bonding": 3, "is_polar": true, "nearest_neighbours_Å": {"Mg–Se": 2.56, "Cd–Se": 2.59}, "neighbours": {"Mg": "5 Se (1 at 2.56, 2 at 2.61 and 2 at 2.84 Å) [MgSe₅ square pyramid]", "Cd": "4 Se (1 at 2.59, 1 at 2.60 and 2 at 2.73 Å) [CdSe₄ tetrahedron, angles 91 to 120°]", "Se1": "3 Mg (1 at 2.56 and 2 at 2.61 Å) and 1 Cd at 2.60 Å", "Se2": "3 Cd (1 at 2.59 and 2 at 2.73 Å) and 2 Mg at 2.84 Å"}, "shortest_distances_of_other_pairs_Å": {"Mg–Cd": 3.41, "Mg–Mg": 3.9, "Cd–Cd": 3.9}, "lowest_mixture_of_other_formulas": [{"formula": "CdSe", "space_group": "P6_3mc", "share_of_atoms": 0.5, "formation_energy_eV_per_atom": -0.726, "structure_is_from": "the Materials Project"}, {"formula": "MgSe", "space_group": "Fm-3m", "share_of_atoms": 0.5, "formation_energy_eV_per_atom": -1.473, "structure_is_from": "the Materials Project"}], "energy_above_that_mixture_meV_per_atom": 80}, "notes_on_the_results": {"notes": ["The crystal's relaxation began in space group P2_1 with 8 atoms in the primitive cell, and ended within 0.03 Å of the higher symmetry of space group Pmn2_1.", "Through its 5 Se, Mg shares edges with 2 Mg and 1 Cd, and corners with 4 Mg (Mg–Se–Mg 103°) and 7 Cd. Through its 4 Se, Cd shares an edge with 1 Mg, and corners with 7 Mg and 6 Cd (Cd–Se–Cd 91 to 104°).", "Another structure of this formula, one built by analogy in space group P-4m2, lies 66 meV per atom below the crystal. That structure has a formation energy of −1.086 eV per atom and 27.1 Å³ per atom, and is listed with 4 atoms in its primitive cell. On its own mesh of k-points, that structure's gap is 2.0 eV in r²SCAN+rVV10.", "No moments survive from a start with parallel spins.", "The band gap is indirect, from the zone-boundary point k = (0, 0.5, 0) to Γ. The least direct gap lies at Γ. Here k is in the reciprocal axes of the conventional cell."], "on_the_method": {"known_error": "On compounds with a large volume per atom in our tests, it missed measured formation enthalpies by 0.06 eV per atom and volumes by 1.7% on average. Its competing phases and elements may have used any of our builds. Put on one zero, their energies agreed within 0.13 meV per atom in nine of ten, but about one magnetic run in fifty ended in another state."}}, "run_times": {"relaxation_and_ground_state": ["The learned potential PET-MAD, first guess at the structure, which DFT may not use (8 atoms): 13 s on 4 vCPUs (AMD EPYC).", "r²SCAN+rVV10 single point (8 atoms, 54 k-points, spin-polarised): 24 s on 4 vCPUs (Intel Xeon).", "r²SCAN+rVV10 relaxation, 2 runs (8 atoms, 54 k-points): 19 s (6 steps) and 20 s (4 steps) on 4 vCPUs (Intel Xeon).", "r²SCAN+rVV10 relaxation (8 atoms, 200 k-points, 6 steps): 20 s on 16 vCPUs (AMD EPYC).", "r²SCAN+rVV10 single point with band energies (8 atoms, 54 k-points, bands at 120 k-points): 10 s on 16 vCPUs (AMD EPYC).", "r²SCAN+rVV10 single point with band energies (8 atoms, 54 k-points, bands at 20 k-points): 12 s on 4 vCPUs (AMD EPYC).", "Together these used 14 vCPU-minutes."]}}